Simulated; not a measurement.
{"formula": "Y6TaO12", "space_group": "R-3", "property": "altermagnetism and spin splitting", "method": {"name": "r²SCAN", "program": "dft", "known_error": "Its classing of a given order agreed with a second analysis for all 137 antiferromagnets in our tests, so it is as sure as the calculated order and structure."}, "notes": ["These values belong to the calculated collinear order, which may well not be the real one, and another order would have others.", "The values leave out spin–orbit coupling.", "The remaining notes are on the crystal's structure and ground state.", "Where the moments lie on non-metals, the gap in r²SCAN can be far narrower than a hybrid functional's.", "r²SCAN can choose the wrong magnetic order, or give one to a crystal that really has none."], "caution": "The crystal's structure or ground state is in some doubt; see the notes after the results.", "structure": {"cell": {"a": 9.79, "c": 9.299}, "sites": [["Y", "18f", 0.0513, 0.2607, 0.6499], ["Ta", "3a", 0, 0, 0], ["O", "18f", 0.04, 0.2255, 0.3996], ["O", "18f", 0.0403, 0.1919, 0.8891]], "relaxed_in": "r²SCAN", "starting_structure": "a calculated one from the Alexandria database"}, "values": {"is_altermagnet": false, "largest_spin_moment_within_a_sphere_μB": 0.41}, "ground_state": {"method": "r²SCAN", "program": "dft", "energy_above_hull_meV_per_atom": 20, "magnetic_order": "antiferromagnetic"}, "notes_on_the_results": {"notes": ["In the calculated order, spins are parallel out to 4.49 Å, and opposed in all of the O1–O1 pairs at 5.64 Å and in none at 6.10 Å. An element's sites are numbered as they come in the structure. The real crystal's pattern can be another.", "It isn't an altermagnet, since a translation takes one spin's atoms to the other's, which makes the two spins' bands the same at every k-point. None of the orders that were searched is one.", "The remaining notes are on the crystal's structure and ground state.", "In its magnetic order, a distortion strains the crystal by up to 2.1% and shifts atoms by up to 0.08 Å, which is averaged out in the structure that is given."]}}